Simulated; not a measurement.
{"formula": "Mg3(AsO4)2", "space_group": "Cmce", "property": "refractive index and optical absorption", "method": {"name": "r²SCAN by independent particles, moved to HSE06's gap, without excitons, local fields, phonons or spin–orbit coupling", "program": "dft", "known_error": "In our tests on 54 crystals with direct gaps over 1.2 eV, it missed the refractive index measured below the gap by 3% on average, while Abbe numbers were about a quarter too high, and absorption near the edge was often only half the measured."}, "notes": ["The remaining notes are on the crystal's structure and ground state.", "The gap in r²SCAN is typically 20 to 30% too narrow, by our tests."], "caution": "The crystal's structure or ground state is in some doubt; see the notes after the results.", "structure": {"cell": {"a": 6.02, "b": 11.293, "c": 8.195}, "sites": [["Mg", "4a", 0, 0, 0], ["Mg", "8e", 0.25, 0.1391, 0.25], ["As", "8f", 0, 0.1208, 0.6156], ["O", "8f", 0, -0.0004, 0.251], ["O", "8f", 0, 0.2457, 0.7275], ["O", "16g", 0.2314, 0.1187, 0.5001]], "relaxed_in": "r²SCAN", "starting_structure": "a calculated one from the Materials Project"}, "values": {"refractive_index_at_long_wavelengths": 1.73, "electronic_permittivity": 2.99, "refractive_index_at_589_nm": 1.75, "refractive_index_at_589_nm_by_polarisation": {"along a": 1.76, "along b": 1.74, "along c": 1.74}, "birefringence_at_long_wavelengths": 0.014, "birefringence_at_589_nm": 0.014, "abbe_number": 56, "onset_of_direct_absorption_at_1_per_μm_eV": 5.31, "onset_above_band_gap_eV": 0.23, "onset_of_direct_absorption_at_10_per_μm_eV": 6.31, "direct_absorption_at_589_nm_per_μm": 0, "efficiency_of_an_ideal_solar_cell_0.5_μm_thick_by_direct_absorption_percent": 0.0}, "ground_state": {"method": "r²SCAN", "program": "dft", "energy_above_hull_meV_per_atom": 6, "magnetic_order": "none"}, "notes_on_the_results": {"notes": ["Every transition is moved up by 1.19 eV, which makes the least direct gap 5.24 eV, as in HSE06. The band gap in HSE06 is 5.08 eV, and without phonons nothing is absorbed between the two.", "The transition across r²SCAN's least direct gap, at Γ, is allowed: its Kane energy 2|p|²/m is 1.68 eV, as a mean over polarisations (0.00 along a, 5.0 along b and 0.00 along c).", "Some polarisation reaches 1 per μm at 5.25 eV, and at 5.72 eV all of them do, a spread of 0.47 eV. By axis, it is first reached at 5.72 eV along a, 5.25 eV along b and 5.56 eV along c.", "Up to 12 eV, the mean ε₂, smoothed by 0.1 eV, has a peak of 1.5 at 8.3 eV.", "The onsets share the error of HSE06's gap. In our tests on crystals other than halides to which it gave 4 to 6 eV, HSE06 missed 14 measured band gaps by 0.4 eV on average, nearly always too narrow, and 28 edges of absorption by as much, either way.", "The remaining notes are on the crystal's structure and ground state.", "The crystal lies 6 meV per atom above another structure of this formula, one from the Materials Project in space group I-4."]}, "run_times": {"this_property": ["HSE06 single point with band energies (26 atoms, 3×3×3 k-mesh, bands at 5 k-points): 23 s on 16 vCPUs (Intel Xeon).", "r²SCAN single point with independent-particle optics (26 atoms, 72 k-points, 36-point k-mesh for the optics, 174 bands, k·p interpolation between the k-points): 92 s on 4 vCPUs (Intel Xeon).", "r²SCAN single point with independent-particle optics (26 atoms, 72 k-points, 1 k-point for the optics, 41 empty bands): 37 s on 4 vCPUs (Intel Xeon).", "Together these used 15 vCPU-minutes."]}}